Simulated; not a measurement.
{"formula": "BaMg4Ga", "space_group": "Pmma", "property": "optical response and colour of a metal", "method": {"name": "r²SCAN", "program": "dft", "known_error": "In our tests on 21 metals, its reflectance near 633 nm missed the measured one by 4 percentage points in the median, but by 19 to 28 in copper, TiN and AuAl₂, and in an earlier test by 38 in VN."}, "notes": ["The spectrum is that of independent particles, without local fields or spin–orbit coupling. The free electrons' damping isn't calculated, but taken as 0.1 eV. The transitions between bands are smeared by 0.1 eV, and their lifetimes, which would smooth peaks and dips, are left out.", "A reflectance is a flat surface's at normal incidence, and the colour is that of its mirror reflection in daylight. They and ε are means over polarisations. The film is free-standing and has that mean ε, and the sunlight is AM1.5G. The sphere is far smaller than the wavelength, and a value for a range is a mean over photon energy.", "The lowest plasmon is taken as the first energy at which ε₁ rises through zero with an ε₂ under 2, or under 5 if that zero is sharp. The strongest peak of energy loss can lie far higher. Over 8 eV ε₁ often grazes zero, so the plasmon can be many eV wide, and another zero could have counted. Its energy hasn't been tested against measurement."], "structure": {"cell": {"a": 8.642, "b": 4.57, "c": 8.299}, "sites": [["Ba", "2e", 0.25, 0, 0.3945], ["Mg", "2a", 0, 0, 0], ["Mg", "2f", 0.25, 0.5, 0.0436], ["Mg", "4j", 0.066, 0.5, 0.719], ["Ga", "2e", 0.25, 0, 0.8023]], "relaxed_in": "r²SCAN", "starting_structure": "a calculated one from the Alexandria database"}, "values": {"unscreened_plasma_energy_of_free_electrons_eV": 2.94, "least_unscreened_plasma_energy_over_polarisations_eV": 2.19, "polarisation_of_plasmon_and_onset": "along a", "lowest_plasmon_eV": 9.92, "interband_onset_eV": null, "reflectance_percent": {"450 nm": 70, "550 nm": 67, "633 nm": 64, "650 nm": 65}, "permittivity_at_633_nm": {"ε1": -8.5, "ε2": 28}, "interband_ε2": {"0.5 eV": 39, "0.75 eV": 30, "1 eV": 34, "1.25 eV": 42, "1.5 eV": 38, "2 eV": 27, "3 eV": 9.0, "5 eV": 2.2}, "plasmonic_quality_−ε1/ε2_at_633_nm": 0.3, "colour_CIELAB": {"L*": 85, "a*": -1, "b*": -3, "C*": 3}, "sunlight_absorbed_by_an_opaque_piece_percent": 35, "daylight_through_a_10_nm_film_percent": 17, "width_of_hyperbolic_range_eV": 0.0, "absorption_of_a_small_sphere_in_water_um2_per_um3": {"400 to 700 nm": 12, "700 to 1350 nm": 3.6}, "mean_interband_ε2_from_800_to_2500_nm": 36}, "ground_state": {"method": "r²SCAN", "program": "dft", "energy_above_hull_meV_per_atom": 37, "magnetic_order": "none"}, "notes_on_the_results": {"notes": ["The free electrons' plasma energy is 2.94 eV (3.3 along a, 3.2 along b and 2.2 along c). The plasmon is given for light polarised along a, where the crystal conducts best. That polarisation's ε₁ first rises through zero at 0.70 eV, but with an ε₂ of 31 that is too damped to count as a plasmon. The lowest zero that is sharp, or has little loss, is the plasmon at 9.92 eV.", "Up to 8 eV, the mean ε₂ of the transitions between bands has a local peak of 42 at 1.3 eV. For light polarised along a, the ε₂ of the transitions between bands is already over 1 at 0.3 eV, the lowest energy that is looked at, so no onset is given. A clear window, in which it stays under 1 just above the plasmon, is looked for only where the plasmon lies under 5 eV.", "At 633 nm, depending on the polarisation, it reflects 65% along a, 68% along b and 61% along c, a contrast of 7 points.", "The absorption of a small sphere of it in water has no strong, clear peak between 0.5 and 5 eV, but rises to 252 μm² per μm³ by 5 eV. The sphere's plasmon needs ε₁ near −3.5 and a small ε₂.", "From 0.3 eV, the lowest energy that is looked at, to 0.69 eV, ε₁ is negative for one polarisation and positive for another, and that is the widest of several such stretches. But to count as hyperbolic it has to be larger in size than ε₂ in both, and no such range is 0.05 eV wide. Within that stretch it comes nearest at 0.46 eV, where ε is −43 + 60i along a, −7.1 + 39i along b and 20 + 53i along c."]}, "run_times": {"this_property": ["r²SCAN single point with independent-particle optics (12 atoms, 192 k-points, 96-point k-mesh for the optics, 165 bands, k·p interpolation between the k-points): 2.1 min on 4 vCPUs (AMD EPYC)."]}}